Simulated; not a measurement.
{"formula": "Be4Si2O7(OH)2", "space_group": "Cmc2_1", "property": "the elastic constants, and the bulk, shear and Young's moduli", "method": {"name": "small strains, starting from the crystal as relaxed in LDA", "program": "our DFT code", "run_in": "LDA", "as_run": ["Our DFT code strained the relaxed crystal, in LDA."], "in_general": "The cell is strained slightly along each independent direction, its atoms are relaxed, and the elastic constants are read from the stresses, in the ground state's own method and magnetic order. The moduli are Hill's means for a dense polycrystal at 0 K. They say how a perfect crystal gives at first, and nothing of when it yields or breaks. Our DFT code, VASP or ABINIT gives the forces and stresses, and our own scripts fit the constants to them. Outside our DFT code they also relax the atoms, and they correct VASP's stress for its cutoff."}, "notes": ["Our DFT code strained the relaxed crystal, in LDA."], "values": {"bulk_modulus_in_GPa": 71, "shear_modulus_in_GPa": 78, "Young's_modulus_in_GPa": 171}, "structure": {"cell": {"a": 8.595, "b": 14.894, "c": 4.51}, "sites": [["Be", "8b", 0.1693, 0.0551, 0], ["Be", "8b", 0.1715, 0.2781, 0.4949], ["H", "4a", 0, 0.1419, 0.7842], ["H", "4a", 0, 0.1931, 0.2713], ["Si", "8b", 0.1745, 0.3874, 0.9962], ["O", "4a", 0, 0.0976, 0.9469], ["O", "4a", 0, 0.2372, 0.4355], ["O", "4a", 0, 0.421, 0.9275], ["O", "8b", 0.2031, 0.2896, 0.8456], ["O", "8b", 0.2023, 0.0425, 0.3509], ["O", "8b", 0.2055, 0.3761, 0.349]], "relaxed_in": "LDA", "starting_structure": "a measured one from the Crystallography Open Database"}, "notes_on_the_results": {"notes": ["Elastic constants in GPa (atoms relaxed under strains of about 1%, x along a and y in the plane of a and b): C₁₁ = 211, C₁₂ = 4.1, C₁₃ = 22.7, C₂₂ = 144, C₂₃ = 8.6, C₃₃ = 231, C₄₄ = 94.2, C₅₅ = 58.9, C₆₆ = 62.6.", "A polycrystal, by Hill's mean: bulk modulus 71.1 GPa, shear modulus 77.7 GPa, Young's modulus 171 GPa, Poisson's ratio 0.10."]}, "run_times": {"this_calculation": ["Our DFT code, LDA relaxation in a fixed cell for the elastic constants, 7 runs (34 atoms, 64 k-points): from 8 s (3 steps) to 30 s (6 steps) on 16 vCPUs, summing to 1.8 min."]}}